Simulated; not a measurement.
{"formula": "I", "space_group": "Cmce", "property": "relaxed structure and ground state", "method": {"name": "optB88-vdW", "program": "VASP 6.6.1", "in_general": "The crystal is relaxed with density functional theory in VASP, a plane-wave PAW code, using optB88-vdW, a nonlocal van der Waals functional, with spin. DFT starts from a learned potential's guess (PET-MAD or PET-OMat) where that lies near the starting structure, and from the starting structure too where the guess goes far. A few collinear magnetic orders are tried wherever a moment survives, and the relaxation keeps the starting symmetry unless such an order lowers it. All this is at 0 K, for perfectly ordered crystals, without zero-point energy, spin–orbit coupling or a Hubbard U. VASP gives the energies, forces and stresses, and our own optimiser moves the atoms and the cell, with the stress corrected for the finite cutoff.", "caveats": ["Spin–orbit coupling, which is left out, may narrow this gap. In our tests on 207 iodides, pooled over methods from PBE and r²SCAN to hybrids and G₀W₀, it took 0.2 eV off the gap in the median, and up to 0.5."]}, "structure": {"cell": {"a": 7.402, "b": 4.581, "c": 9.733}, "sites": [["I", "8f", 0, 0.1701, 0.1221]], "relaxed_in": "optB88-vdW", "starting_structure": "a measured one from the Crystallography Open Database", "before_relaxation": {"space_group": "Cmce", "cell": {"a": 7.255, "b": 4.795, "c": 9.78}, "sites": [["I", "8f", 0, 0.15, 0.117]]}}, "values": {"volume_Å3_per_atom": 41.26, "density_g_per_cm3": 5.11, "formation_energy_eV_per_atom": 0.0, "band_gap_eV": 0.81, "least_direct_gap_eV": 1.1, "magnetic_order": "none"}, "measured": ["Measured at an unlisted temperature: a = 7.255 Å, b = 4.795 Å and c = 9.780 Å (Harris et al., Journal of the American Chemical Society, 1928; COD 1010091). Cells that old were often given in kX units, and so may be 0.2% too short. The relaxed volume is 3.0% smaller. In the measured cell, the relaxed fractional coordinates put every atom within 0.11 Å of its measured place."], "notes_on_the_results": {"notes": ["Relaxed I: space group Cmce, 4 atoms in the primitive cell, 41.26 Å³ per atom, 5.11 g/cm³", "Neighbours: I has 3 I (1 at 2.84 and 2 at 3.38 Å).", "The strongest bonds, judged by their lengths, form separate I₂ groups, and the shortest contact between those is I–I at 3.38 Å.", "Formation energy: 0.000 eV per atom, from solid I₂ (space group Cmce).", "Magnetism: no moments survive from a start with parallel spins.", "Band gap (optB88-vdW): 0.81 eV, indirect, from the zone-boundary point k = (0.5, 0.5, 0.5) to a point near k = (0.97, 0.12, 0.03). The least direct gap is 1.10 eV, at a point near k = (0, 0, 0.2). Spin–orbit coupling, which is left out, may narrow this gap. In our tests on 207 iodides, pooled over methods from PBE and r²SCAN to hybrids and G₀W₀, it took 0.2 eV off the gap in the median, and up to 0.5. Here k is in the reciprocal axes of the conventional cell."]}, "run_times": {"this_calculation": ["VASP, optB88-vdW single point (4 atoms, 32 k-points, spin-polarised, light settings): 17 s on 16 vCPUs (AMD EPYC).", "The learned potential PET-OMat, finite-difference Hessian to precondition DFT's relaxation, 2 runs (4 atoms): 9 to 10 s each on 4 vCPUs (AMD EPYC).", "VASP, optB88-vdW relaxation, 2 runs (4 atoms): 1.7 min (147 k-points, 4 steps) and 1.9 min (75 k-points, 6 steps) on 16 vCPUs (Intel Xeon).", "VASP, optB88-vdW single point with band energies (4 atoms, 147 k-points, bands at 346 k-points): 1.9 min on 16 vCPUs (AMD EPYC).", "Together these used 92 vCPU-minutes."]}}